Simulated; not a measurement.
{"formula": "NiPt3Al", "space_group": "Cmcm", "property": "orbital make-up of the electronic states", "method": {"name": "r²SCAN, with Löwdin's projections of the states", "program": "our DFT code", "known_error": "In our tests on 61 crystals, our DFT code and VASP agreed within 0.05 eV on a centre and 1 point on a share nine times in ten, but another choice of orbitals often changes a share by 10 to 60% of itself, and typically moves a centre by 0.1 eV, or by 0.3 for an early metal's d and 0.7 for a metal's p."}, "notes": ["Our DFT code projects the states on free atoms' orbitals, made orthogonal by Löwdin's method, and our own script averages over energy, so counts and shares are approximate.", "A shell's centre is the mean energy of the middle 80% of its filled states, over all its element's atoms, and its marks are the means around their 10% and 90% points. Its count includes its share of the bonds, so a formally empty shell has one too.", "Energies are from the Fermi level, and states are counted down to −12 eV, or −17 for Al 3p. A shell may have gaps between its marks, so its centre is a mean and needn't be a level. Weight in a distant band can pull a mark far out, and the centre too.", "Densities of states are of both spins, and are converged to about 5%, except beside narrow peaks and in dips. Those at the Fermi level are averaged over about 0.1 eV, so beside a steep edge they take in its tail.", "The rest of the states lies in shells that aren't named, such as most elements' outer s, or in no orbital, as between the atoms. Most metals' empty p shells aren't projected on, so their neighbours' counts and shares take in part of that weight.", "These states are calculated without spin–orbit coupling, which would split Pt 5d.", "The remaining notes are on the crystal's structure and ground state.", "r²SCAN can give a metal moments that are too large, or that the real one lacks, and can choose the wrong order."], "values": {"filled_shells": {"Ni 3d": {"electrons_per_atom": 8.7, "centre_eV": -2.07, "lower_mark_eV": -4.5, "upper_mark_eV": -0.7}, "Pt 5d": {"electrons_per_atom": 9.0, "centre_eV": -3.71, "lower_mark_eV": -6.2, "upper_mark_eV": -1.2}, "Al 3p": {"electrons_per_atom": 2.3, "centre_eV": -4.91, "lower_mark_eV": -7.8, "upper_mark_eV": -1.5}}, "states_at_the_fermi_level_per_eV_per_atom": 0.56, "mean_states_per_eV_per_atom_in_ranges_from_the_fermi_level": {"−1.5 to 0 eV": 1.02, "−0.3 to 0 eV": 0.56, "0 to 0.3 eV": 0.64, "0 to 1.5 eV": 0.41}, "shares_at_the_fermi_level_percent": {"Pt 5d": 47, "Ni 3d": 36, "Al 3p": 5, "the rest": 11}, "states_at_the_fermi_level_per_eV_per_atom_of_its_element": {"Ni 3d": 1.02, "Pt 5d": 0.44, "Al 3p": 0.15}}, "structure": {"cell": {"a": 3.927, "b": 18.12, "c": 3.92}, "sites": [["Ni", "4c", 0, 0.1522, 0.25], ["Pt", "4c", 0, 0.559, 0.25], ["Pt", "4c", 0, 0.7497, 0.25], ["Pt", "4c", 0, 0.9432, 0.25], ["Al", "4c", 0, 0.3487, 0.25]], "relaxed_in": "r²SCAN", "starting_structure": "a calculated one from the Alexandria database"}, "ground_state": {"method": "r²SCAN", "program": "our DFT code", "energy_above_hull_meV_per_atom": 10, "magnetic_order": "ferromagnetic"}, "notes_on_the_results": {"notes": ["Within 1.5 eV of the Fermi level the density of states, per eV and atom and averaged over about 0.1 eV, is highest (1.77) at −1.15 eV. It stays above half of that from −2.38 to −0.68 eV, which reaches beyond those 1.5 eV. Within 1.5 eV of the Fermi level it is lowest (0.24) at +1.15 eV."]}, "run_times": {"this_property": ["Our DFT code, r²SCAN single point with density of states (10 atoms, 9×9×9 k-mesh, 17×17×17 k-mesh for the density of states, spin-polarised): 1.9 min on 16 vCPUs (AMD EPYC)."]}}